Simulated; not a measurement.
{"formula": "CaSc2MoO6", "space_group": "P1", "property": "relaxed structure and formation energy", "method": {"name": "r²SCAN+U (U = 2.7 eV on Mo)", "program": "our DFT code", "known_error": "On oxides and halides with a U in our tests, it missed measured formation enthalpies by 0.03 eV per atom and volumes by 1% on average. Its competing phases and elements may have used any of our builds. Put on one zero, their energies agreed within 0.13 meV per atom in nine of ten, but about one magnetic run in fifty ended in another state."}, "notes": ["A learned potential took the relaxation's first steps, and DFT finished it. No distortion of lower symmetry was looked for, except any that an order of spins or orbitals brings, so the crystal may be unstable against one.", "The hull is built from a list of measured and predicted phases of these elements, in the same method. Most of those were relaxed by a learned potential and then loosely by DFT, which in a few left the potential's cell as it was.", "The energies of the metals with a U, and of O₂, F₂ and Cl₂, each have a shift that is fitted to measured formation enthalpies.", "A label such as Sc1 counts that element's sites, in the structure's order.", "The formation energy is relative to fcc Ca, hcp Sc (ferromagnetic in r²SCAN, unlike the real metal; the moments lower that metal by about 40 meV per Sc atom), Mo's fitted energy and O₂'s fitted energy.", "Our list of phases has no other structure of this formula, so none was compared.", "In r²SCAN+U, our DFT code puts Mo₂O₃, of which our lists have no measured sample, 0.2 eV per Mo below a mixture of Mo and MoO₂, with the metal at its fitted energy. VASP, whose U acts on other orbitals, puts it 0.1 eV above. So the energy of a reaction in which trivalent Mo changes its valence is unsure by a few tenths of an eV per Mo, which can bear on the energy above the hull. The U also works against Mo–Mo bonds, and removes the pairs of MoO₂'s measured structure.", "Its gap is called direct or indirect in the zone of the magnetic cell, which is twice as large as the crystal's primitive cell and folds its bands.", "The gap in r²SCAN+U may be too narrow, but a U on Mo or W can also open a gap in a crystal that is really a metal.", "r²SCAN+U can choose the wrong magnetic order, or give one to a crystal that really has none."], "caution": "Some of these results are doubtful; see the notes after them.", "values": {"formation_energy_eV_per_atom": -3.217, "energy_above_hull_meV_per_atom": 74, "band_gap_eV": 1.8, "gap_is_direct": false, "least_direct_gap_eV": 1.82, "density_g_per_cm3": 4.35, "volume_Å3_per_atom": 12.28, "magnetic_order": "antiferromagnetic", "kind_of_order_is_decided_in_this_method": true, "net_moment_μB_per_formula_unit": 0.0, "dimensions_of_bonding": 3, "is_polar": true, "nearest_neighbours_Å": {"Mo–O": 2.01, "Sc–O": 2.03, "Ca–O": 2.24}, "neighbours": {"Ca": "6 O at 2.24 to 2.50 Å [CaO₆ octahedron, uneven bonds, angles 74 to 110°]", "Sc1 and Sc2": "6 O at 2.03 to 2.25 Å [ScO₆ octahedron, uneven bonds, angles 72 to 103°]", "Mo": "6 O at 2.01 to 2.16 Å [MoO₆ octahedron, angles 79 to 103°]", "O1, O2, O3, O4, O5 and O6": "1 Mo at 2.01 to 2.16 Å, 2 Sc at 2.03 to 2.25 Å and 1 Ca at 2.24 to 2.50 Å"}, "shortest_distances_of_other_pairs_Å": {"Sc–Mo": 2.98, "Ca–Sc": 3.13, "Ca–Mo": 3.74, "Sc–Sc": 3.82}, "lowest_mixture_of_other_formulas": [{"formula": "Sc2O3", "space_group": "Ia-3", "share_of_atoms": 0.5, "formation_energy_eV_per_atom": -3.946, "structure_is_from": "the Materials Project"}, {"formula": "CaMoO3", "space_group": "P2_1/c", "share_of_atoms": 0.5, "formation_energy_eV_per_atom": -2.637, "structure_is_from": "the Materials Project"}], "energy_above_that_mixture_meV_per_atom": 74}, "structure": {"cell": {"a": 5.402, "b": 5.411, "c": 5.706, "alpha": 90.46, "beta": 117.46, "gamma": 119.41}, "sites": [["Ca", "1a", 0, 0, 0], ["Sc", "1a", 0.5546, 0.2761, 0.827], ["Sc", "1a", 0.5669, 0.7886, 0.3512], ["Mo", "1a", 0.9635, 0.4772, 0.444], ["O", "1a", 0.0735, 0.4322, 0.1578], ["O", "1a", 0.0816, 0.2066, 0.6329], ["O", "1a", 0.4554, 0.8895, 0.6401], ["O", "1a", 0.5085, 0.0829, 0.1515], ["O", "1a", 0.7372, 0.6491, 0.1602], ["O", "1a", 0.7655, 0.5666, 0.6336]], "relaxed_in": "r²SCAN+U (U = 2.7 eV on Mo)", "before_relaxation": {"source": "a calculated one from the Alexandria database", "space_group": "P1", "cell": {"a": 5.457, "b": 5.462, "c": 5.784, "alpha": 90.34, "beta": 117.49, "gamma": 119.46}, "sites": [["Ca", "1a", 0, 0, 0], ["Sc", "1a", 0.5547, 0.2758, 0.8279], ["Sc", "1a", 0.5673, 0.7893, 0.3526], ["Mo", "1a", 0.9639, 0.479, 0.4451], ["O", "1a", 0.0765, 0.4321, 0.1596], ["O", "1a", 0.0845, 0.2069, 0.6371], ["O", "1a", 0.4564, 0.8915, 0.6417], ["O", "1a", 0.5076, 0.0816, 0.1524], ["O", "1a", 0.7386, 0.6521, 0.1628], ["O", "1a", 0.7652, 0.5664, 0.6377]]}}, "notes_on_the_results": {"notes": ["Through its 6 O, Ca shares a face with 1 Sc, edges with 3 Sc, and corners with 3 Sc and 6 Mo. Through its 6 O, Sc1 shares a face with 1 Mo, edges with 3 Ca, and corners with 6 Sc (Sc–O–Sc 129 to 143°) and 3 Mo. Through its 6 O, Sc2 shares a face with 1 Ca, edges with 3 Mo, and corners with 3 Ca and 6 Sc (Sc–O–Sc 129 to 143°). Through its 6 O, Mo shares a face with 1 Sc, edges with 3 Sc, and corners with 6 Ca and 3 Sc.", "Occupations of the d shells' natural orbitals, out of 1 for each spin, with U = 2.7 eV on Mo: Mo, majority 0.98 × 2, 0.38, 0.33, 0.26 and minority 0.33, 0.31, 0.21, 0.16, 0.15.", "The electrons with a U may settle in several states, and this is the lowest that a search found in this cell."]}, "run_times": {"relaxation_and_ground_state": ["The learned potential PET-MAD, first guess at the structure, which DFT may not use (10 atoms): 20 s on 4 vCPUs (AMD EPYC).", "Our DFT code, r²SCAN+U single point, 9 runs: from 12 s (10 atoms, 100 k-points, light settings) to 30 s (10 atoms, 100 k-points, spin-polarised) on 4 vCPUs (AMD EPYC), summing to 3.2 min.", "Our DFT code, r²SCAN+U single point, 8 runs (20 atoms, spin-polarised): from 9 s (40 k-points, light settings) to 34 s (196 k-points) on 16 vCPUs (AMD EPYC), summing to 1.9 min.", "Our DFT code, r²SCAN+U search for the lowest filling of the orbitals, 2 runs (spin-polarised, light settings): 16 s (20 atoms, 12 k-points) and 49 s (10 atoms, 3×3×3 k-mesh) on 4 vCPUs (AMD EPYC).", "Our DFT code, r²SCAN+U relaxation, 3 runs (10 atoms, spin-polarised): from 29 s (7×7×7 k-mesh, 2 steps) to 34 s (392 k-points, 2 steps) on 16 vCPUs (AMD EPYC), summing to 96 s.", "Our DFT code, r²SCAN+U single point with band energies, 2 runs (20 atoms, 196 k-points, spin-polarised): 56 s (bands at 52 k-points) and 71 s (bands at 144 k-points) on 16 vCPUs (AMD EPYC).", "Together these used 1.8 vCPU-hours."]}}